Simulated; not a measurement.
{"material": "amorphous SiO₂/largely crystalline HfO₂ with an oxide layer of 50% Mg and 50% Po, at 10.9×10¹⁴ cations/cm²", "family": "thinner and thicker dipole layers between amorphous silica and largely crystalline hafnia", "design": {"dopant": "Mg", "codopant": "Po", "share": 50, "cations": 12}, "added_cations_1e14_per_cm2": {"Mg": 5.44, "Po": 5.44}, "method": "Learned potentials made this structure. NEP89 quenched the two films, and PET-MAD relaxed them, and then, with every mass set to 25 u, melted the middle of the stack at 5000 K, held it at 3200 K for 4.5 ps, cooled it to 1400 K in 9 ps and then to 100 K, and relaxed it. r²SCAN at 500 eV (PAW, Γ point, dipole correction) then relaxed it for up to 12 steps, towards 0.12 eV/Å. Atoms tagged 0 stayed where the potentials put them, and those tagged 2 moved as one body. The undoped stacks' and crystalline oxides' values were calculated beforehand in the DFT code, with the same PAW files. A threshold shift is the vacuum step of a blank, which is the same stack with a layer of HfO₂, less this stack's. The blank's layer has as many cations as this one. What HSE06 adds to the blank is taken from a blank with eight. No cell was tested for whether bonds still join the silica to the hafnia.", "check_against_measurements": "At this dose the method failed its check. With La, Al and Y, mean shifts from the blank were 0.37 V off, where predicting no shift gives 0.29, though the three came out in the measured order. From the stack with no layer, which wasn't the check's zero, they were 0.20 V off. The measured values were interpolated or scaled from other doses, and the other elements and quantities are unchecked at this one. Measured with Mg alone, in other stacks: −0.2 V (Ritzenthaler et al., ICICDT 2015) and −0.5 V (Sato et al., VLSI Symposium 2008), both at unknown doses. No measured shift was compared for Po.", "limits": "There is no silicon channel, gate metal or fixed charge, and the layer was put at the interface by hand. The potentials have no explicit long-range electrostatics. PET-MAD's energies favour large dipoles more than r²SCAN's do, so it probably exaggerates differences between layers. The slab's free faces can set its gap. The melt's height is fixed by an assumed volume for each oxide, which the added thickness mostly repeats.", "note": "This is one small glass. Its step scatters from glass to glass by 0.6 to 1.2 V, depending on the layer, so only the mean of many is a prediction. A state's shares are as the DFT code divides it among the atoms, and another division would give other shares.", "zero_of_the_shifts": "The blank only adds HfO₂ to HfO₂, which should shift nothing, yet its vacuum step lies 0.41 ± 0.05 V from that of the stack with no layer, for an unknown cause. So the zero of these shifts is unsure by about that much, and those from the blank were mostly more negative than the measured ones.", "threshold_shift_of_all_cells_V": {"mean": -0.661, "standard_error": 0.072, "cells": 127, "mean_from_the_stack_with_no_layer": -0.252}, "r2SCAN": {"vacuum_step_hafnia_less_silica_eV": -0.516, "slab_gap_eV": 2.747, "highest_filled_state_shares": {"Si": 0.0, "O": 0.95, "Hf": 0.04, "Po": 0.0, "Mg": 0.0}, "lowest_empty_state_shares": {"Si": 0.04, "O": 0.47, "Hf": 0.0, "Po": 0.48, "Mg": 0.01}, "threshold_shift_V": -2.067, "largest_force_left_eV_per_angstrom": 0.109, "dopants": {"Mg": {"effective_coordination_number": 4.79, "oxygen_bond_angstrom": 2.062, "share_of_its_oxygens_on_Si": 0.46, "share_of_its_oxygens_on_Hf": 0.54}, "Po": {"effective_coordination_number": 3.5, "oxygen_bond_angstrom": 2.072, "share_of_its_oxygens_on_Si": 0.67, "share_of_its_oxygens_on_Hf": 0.14}}, "Si_O_Si_bridges": 39, "oxygens_on_one_Si": 20, "O_O_bonds": 0}, "structure_from_the_learned_potentials": {"cell_angstrom": [10.5, 10.5, 30.0], "elements": "Si O O O O O Si O O O O O Si Si O Si O O O Si O O O Si O Si Si Si O O Si Si O Si Si Si O O O Si Si O Si O O Si O O O O O Si O Si O O O O Si O Si O Si O O O O O O O O O O O O O O O Hf Hf O O O O O Hf Hf Hf Hf O O O O O O O Hf O Hf Hf O Hf O Hf Hf O O O O O Hf O O O O O O Hf O O O Hf O O Hf Hf O Hf O O Hf O Hf Hf O Hf O O O O O O Hf Hf O O Po Po O O O Po Po O Mg O O O O O Mg O Mg Po Mg O O O Mg O O Po Mg O", "tags": "110111110011111110000100100001110110001000001000001010101010001011100111111222121221212111212211212222212221112112122112121111122212212211122211111111111111111111111111111111", "positions_angstrom": [[2.973, 1.279, 15.943], [0.382, 6.666, 12.069], [5.498, 1.942, 7.86], [9.289, 8.888, 12.62], [8.571, 2.04, 17.15], [3.3, 10.407, 11.874], [2.818, 6.717, 9.614], [2.924, 2.524, 12.323], [8.62, 5.064, 6.76], [3.021, 6.167, 8.066], [10.438, 9.792, 14.805], [8.996, 4.268, 11.521], [3.685, 5.904, 14.188], [9.972, 2.863, 11.61], [3.059, 8.025, 10.816], [0.249, 4.777, 15.268], [0.85, 3.932, 11.904], [2.45, 4.68, 5.857], [6.457, 4.384, 8.089], [3.416, 8.642, 6.321], [3.221, 0.674, 7.5], [4.522, 6.336, 9.932], [1.993, 8.897, 7.117], [6.089, 3.212, 7.038], [1.078, 6.822, 18.907], [8.752, 9.887, 7.382], [2.376, 6.126, 6.552], [6.188, 8.374, 7.872], [5.011, 3.895, 6.034], [9.499, 3.666, 15.378], [1.512, 5.42, 11.841], [3.826, 1.412, 11.582], [9.232, 0.253, 6.083], [7.728, 5.003, 10.793], [8.242, 2.606, 15.672], [0.744, 7.982, 7.644], [3.233, 3.182, 7.853], [9.786, 8.64, 7.555], [1.167, 7.573, 9.18], [7.53, 5.58, 7.876], [8.826, 3.444, 6.661], [0.48, 1.343, 7.7], [0.002, 1.269, 6.141], [3.533, 9.895, 5.291], [2.054, 5.506, 10.347], [3.462, 3.5, 6.253], [7.404, 2.807, 6.19], [4.726, 8.61, 7.254], [8.807, 0.345, 8.702], [3.287, 2.171, 5.347], [0.79, 4.953, 16.782], [3.953, 1.818, 8.402], [2.246, 1.665, 14.55], [2.821, 0.724, 5.894], [9.066, 7.172, 19.141], [9.991, 2.781, 5.734], [0.239, 1.937, 12.874], [9.069, 2.975, 8.203], [2.316, 9.126, 11.857], [6.768, 6.92, 7.454], [9.789, 1.638, 8.76], [0.836, 6.633, 6.714], [1.662, 2.677, 13.407], [7.237, 9.408, 7.208], [3.819, 1.624, 9.974], [10.353, 2.083, 10.208], [8.185, 1.506, 14.483], [3.229, 7.18, 5.64], [1.272, 0.677, 5.38], [8.227, 5.633, 9.36], [0.917, 9.531, 11.081], [6.254, 8.556, 9.497], [0.995, 3.404, 18.982], [0.888, 5.186, 20.899], [6.12, 5.194, 20.659], [9.96, 5.248, 24.66], [1.903, 5.253, 24.699], [7.471, 3.505, 22.891], [2.257, 1.804, 19.204], [0.755, 10.498, 24.28], [8.928, 10.489, 19.049], [9.998, 3.497, 22.703], [1.904, 8.747, 24.699], [5.025, 6.83, 13.667], [4.705, 5.259, 24.641], [10.272, 10.469, 20.604], [3.336, 8.752, 23.165], [10.334, 3.467, 20.674], [10.221, 6.754, 17.349], [3.639, 7.082, 19.05], [4.706, 1.759, 24.643], [1.14, 10.442, 19.025], [9.997, 6.999, 22.703], [4.746, 7.004, 22.682], [6.091, 5.933, 16.442], [8.883, 3.456, 19.289], [8.588, 5.255, 23.187], [10.27, 6.324, 14.986], [8.588, 1.755, 23.187], [0.756, 7.0, 24.282], [7.473, 7.007, 22.892], [5.996, 0.007, 24.275], [4.705, 8.757, 24.639], [2.345, 8.658, 19.294], [0.757, 3.499, 24.282], [2.217, 10.499, 22.881], [4.745, 3.502, 22.686], [3.719, 10.349, 18.857], [0.905, 8.663, 20.769], [6.548, 7.051, 19.036], [5.998, 3.506, 24.274], [4.496, 1.886, 16.265], [6.11, 8.827, 20.745], [7.145, 5.257, 24.704], [3.605, 3.479, 18.966], [2.22, 3.502, 22.884], [9.96, 8.756, 24.659], [7.622, 8.777, 19.384], [8.822, 5.332, 21.015], [1.907, 1.749, 24.699], [6.4, 10.477, 18.714], [5.998, 7.007, 24.271], [8.812, 8.82, 21.067], [3.654, 5.243, 21.035], [4.99, 6.959, 20.504], [7.686, 5.308, 19.256], [6.126, 1.774, 20.568], [3.337, 1.752, 23.167], [7.148, 1.758, 24.709], [7.47, 0.009, 22.893], [4.942, 3.536, 20.461], [7.145, 8.758, 24.705], [3.336, 5.254, 23.167], [4.959, 0.022, 20.482], [2.217, 7.002, 22.88], [8.588, 8.758, 23.186], [3.562, 8.818, 20.998], [6.419, 3.561, 18.677], [3.591, 1.692, 20.932], [4.744, 0.005, 22.686], [9.965, 1.749, 24.656], [9.996, 10.496, 22.7], [10.358, 6.893, 20.668], [7.68, 1.75, 19.23], [5.403, 1.382, 12.076], [6.802, 3.386, 15.532], [6.543, 7.35, 15.166], [5.111, 3.963, 16.569], [2.961, 6.728, 15.313], [8.822, 5.329, 17.521], [2.018, 8.598, 13.338], [5.47, 7.568, 11.168], [9.945, 8.126, 10.868], [1.247, 8.544, 16.964], [4.975, 10.3, 17.197], [5.735, 8.82, 16.137], [0.902, 1.701, 20.83], [6.56, 3.867, 10.945], [2.772, 5.67, 12.829], [9.041, 8.467, 16.924], [0.123, 7.952, 13.893], [8.821, 1.646, 21.024], [2.601, 8.598, 15.328], [6.844, 2.685, 12.698], [10.008, 3.625, 17.628], [3.371, 10.217, 15.942], [1.326, 4.026, 14.315], [7.207, 6.379, 11.551], [2.342, 5.188, 19.438], [4.301, 4.45, 14.654], [8.511, 1.812, 11.88], [10.346, 10.073, 16.831], [9.497, 0.405, 13.435], [1.964, 1.663, 17.142]]}, "structure_after_r2SCAN": {"cell_angstrom": [10.5, 10.5, 30.0], "elements": "Si O O O O O Si O O O O O Si Si O Si O O O Si O O O Si O Si Si Si O O Si Si O Si Si Si O O O Si Si O Si O O Si O O O O O Si O Si O O O O Si O Si O Si O O O O O O O O O O O O O O O Hf Hf O O O O O Hf Hf Hf Hf O O O O O O O Hf O Hf Hf O Hf O Hf Hf O O O O O Hf O O O O O O Hf O O O Hf O O Hf Hf O Hf O O Hf O Hf Hf O Hf O O O O O O Hf Hf O O Po Po O O O Po Po O Mg O O O O O Mg O Mg Po Mg O O O Mg O O Po Mg O", "tags": "110111110011111110000100100001110110001000001000001010101010001011100111111222121221212111212211212222212221112112122112121111122212212211122211111111111111111111111111111111", "positions_angstrom": [[2.699, 0.888, 15.776], [0.149, 6.577, 11.865], [5.498, 1.942, 7.86], [8.968, 8.736, 12.352], [8.294, 1.76, 16.858], [3.121, 10.277, 11.815], [2.722, 6.629, 9.626], [2.64, 2.382, 12.185], [8.62, 5.064, 6.76], [3.021, 6.167, 8.066], [9.947, 9.645, 14.56], [8.718, 4.168, 11.582], [3.506, 5.6, 14.021], [9.757, 2.79, 11.576], [2.909, 7.923, 10.813], [-0.054, 4.536, 15.044], [0.558, 3.886, 11.814], [2.45, 4.68, 5.857], [6.457, 4.384, 8.089], [3.416, 8.642, 6.321], [3.221, 0.674, 7.5], [4.4, 6.222, 10.03], [1.993, 8.897, 7.117], [6.089, 3.212, 7.038], [0.694, 6.587, 18.649], [8.752, 9.887, 7.382], [2.376, 6.126, 6.552], [6.188, 8.374, 7.872], [5.011, 3.895, 6.034], [9.173, 3.437, 15.065], [1.279, 5.312, 11.703], [3.645, 1.288, 11.55], [9.232, 0.253, 6.083], [7.533, 4.933, 10.754], [7.918, 2.388, 15.423], [0.744, 7.982, 7.644], [3.233, 3.182, 7.853], [9.786, 8.64, 7.555], [1.111, 7.527, 9.156], [7.53, 5.58, 7.876], [8.826, 3.444, 6.661], [0.48, 1.343, 7.7], [0.002, 1.269, 6.141], [3.533, 9.895, 5.291], [1.89, 5.389, 10.232], [3.462, 3.5, 6.253], [7.404, 2.807, 6.19], [4.726, 8.61, 7.254], [8.807, 0.345, 8.702], [3.287, 2.171, 5.347], [0.387, 4.719, 16.588], [3.953, 1.818, 8.402], [2.061, 1.313, 14.351], [2.821, 0.724, 5.894], [8.678, 6.889, 18.855], [9.991, 2.781, 5.734], [-0.015, 1.826, 12.811], [9.069, 2.975, 8.203], [2.106, 9.012, 11.806], [6.768, 6.92, 7.454], [9.789, 1.638, 8.76], [0.836, 6.633, 6.714], [1.459, 2.424, 13.346], [7.237, 9.408, 7.208], [3.781, 1.544, 9.954], [10.292, 2.042, 10.213], [7.784, 1.328, 14.199], [3.229, 7.18, 5.64], [1.272, 0.677, 5.38], [8.175, 5.624, 9.387], [0.717, 9.442, 11.019], [6.187, 8.473, 9.504], [0.569, 3.069, 18.701], [0.469, 4.881, 20.587], [5.706, 4.86, 20.303], [9.528, 4.948, 24.387], [1.471, 4.954, 24.426], [7.039, 3.206, 22.618], [1.848, 1.488, 18.952], [0.323, 10.199, 24.007], [8.541, 10.198, 18.759], [9.565, 3.198, 22.429], [1.472, 8.448, 24.426], [4.843, 6.579, 13.53], [4.272, 4.96, 24.368], [9.867, 10.162, 20.343], [2.903, 8.453, 22.891], [9.909, 3.165, 20.405], [9.838, 6.518, 17.107], [3.263, 6.811, 18.784], [4.274, 1.459, 24.369], [0.733, 10.106, 18.742], [9.565, 6.7, 22.43], [4.314, 6.705, 22.409], [5.543, 5.642, 16.444], [8.442, 3.192, 19.016], [8.156, 4.956, 22.914], [9.985, 6.067, 14.691], [8.155, 1.456, 22.914], [0.323, 6.701, 24.008], [7.041, 6.708, 22.618], [5.564, -0.292, 24.001], [4.272, 8.457, 24.365], [1.967, 8.371, 19.1], [0.324, 3.2, 24.008], [1.785, 10.2, 22.608], [4.313, 3.203, 22.413], [3.332, 10.047, 18.633], [0.499, 8.372, 20.543], [6.16, 6.788, 18.801], [5.565, 3.207, 24.001], [4.219, 1.476, 16.134], [5.698, 8.549, 20.489], [6.712, 4.958, 24.431], [3.199, 3.177, 18.677], [1.787, 3.203, 22.611], [9.528, 8.456, 24.386], [7.211, 8.499, 19.138], [8.401, 5.065, 20.725], [1.474, 1.449, 24.426], [6.02, 10.194, 18.479], [5.565, 6.708, 23.998], [8.405, 8.528, 20.786], [3.239, 4.945, 20.747], [4.59, 6.663, 20.24], [7.29, 5.049, 18.956], [5.719, 1.516, 20.274], [2.904, 1.452, 22.894], [6.715, 1.459, 24.436], [7.037, -0.291, 22.619], [4.49, 3.244, 20.22], [6.712, 8.459, 24.432], [2.903, 4.955, 22.894], [4.566, -0.254, 20.248], [1.784, 6.703, 22.606], [8.155, 8.458, 22.912], [3.161, 8.516, 20.744], [6.004, 3.24, 18.265], [3.176, 1.405, 20.657], [4.312, -0.294, 22.412], [9.532, 1.45, 24.382], [9.563, 10.196, 22.427], [9.95, 6.597, 20.416], [7.285, 1.449, 18.968], [5.186, 1.297, 12.134], [6.497, 3.186, 15.352], [6.287, 6.933, 15.186], [4.759, 3.594, 16.423], [2.813, 6.362, 15.216], [8.391, 5.08, 17.188], [1.73, 8.439, 13.252], [5.35, 7.489, 11.191], [9.787, 8.034, 10.691], [0.76, 8.208, 16.555], [4.651, 9.958, 16.992], [5.518, 8.517, 15.941], [0.486, 1.393, 20.556], [6.35, 3.816, 10.807], [2.508, 5.53, 12.71], [8.596, 8.194, 16.629], [-0.219, 7.812, 13.718], [8.406, 1.351, 20.73], [2.324, 8.186, 15.188], [6.647, 2.629, 12.558], [9.597, 3.375, 17.382], [3.045, 9.821, 15.788], [1.134, 3.748, 14.258], [7.017, 6.297, 11.529], [1.931, 4.901, 19.142], [4.124, 4.134, 14.358], [8.292, 1.727, 11.7], [9.923, 9.776, 16.566], [9.148, 0.263, 13.152], [1.626, 1.317, 16.895]]}, "run_times": ["melt and quench of 2 cells with the learned potential PET-MAD, 64 runs (174 atoms): 2,159 to 5,844 s each on 4 vCPUs (AMD EPYC, Intel Xeon).", "r²SCAN relaxation, 128 runs (174 atoms): 508 to 2,954 s each on 16 vCPUs (AMD EPYC, Intel Xeon).", "HSE06 single point, 4 runs (174 atoms): 959 to 1,443 s each on 16 vCPUs (AMD EPYC)."]}